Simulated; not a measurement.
{"material": "amorphous Zr₀.₉Si₀.₁O₂ on monolayer MoS₂", "family": "amorphous insulators on monolayer channels", "design": {"channel": "MoS2", "host": "Zr", "guest": "Si", "share": 0.1, "nitrogen": 0}, "what": "one periodic stack of amorphous Zr₀.₉Si₀.₁O₂ and monolayer MoS₂, with two interfaces", "formula": "Mo12Zr33H8O78S24Si4", "method": "A stack is periodic, with one perfect trigonal prismatic sheet of 12 formula units between the two faces of a film of the insulator. The film was melted and quenched alone by the learned potential PET-MAD, with every mass set to 25 u, and four hydrogens on each face, which extra anions balance (two H₂O in an oxide). Restraints kept it within 21 Å, the anions apart, and each hydrogen on an anion near its face. That potential, with D3's dispersion, laid the sheet on the film and set the stack's height. Then r²SCAN+rVV10 relaxed its atoms for up to about eight steps at Γ, and r²SCAN at one other k-point lined up the sheet and the film's middle by the potentials at their atoms. The insulator's edges are medians over 6 cells of the glass alone, which PET-MAD quenched and r²SCAN relaxed. They are from PBE0 with 1/ε∞ of exact exchange, in one snapshot of PET-MAD's zero-point and 300 K vibrations. The sheet is cut from the 2H crystal, as r²SCAN+rVV10 relaxes that. Its edges are the free sheet's in HSE06, each moved as spin–orbit coupling moves r²SCAN's. The code is our DFT code, but for the crystal, the spin–orbit shifts and the glass's ε∞, which are VASP's.", "check_against_measurements": {"summary": "This method failed its check, against 20 barriers for holes by photoemission on MoS₂ and WS₂ of one or more layers. A change of insulator was 1.31 eV off (root mean square), where 0.5 was allowed and predicting no change gives 1.28. The values were 1.0 eV off, and the worst, one each of TiO₂ and ZnO, 2.5 eV. Three changes of channel on silica were 0.95 eV off, against 0.57. Six conduction edges by internal photoemission were from 0.4 eV too low to 1.4 eV too high. These figures are from before hydrogen was tethered to the anions in the melt. The channel's gap, which the barrier for electrons subtracts, is unchecked, as are the density, the permittivity and the bonds.", "properties": {}}, "caveats": ["The barriers rest on the dipoles of the film's faces, which the potential and the assumed amount of hydrogen set, and the standard errors leave that out. The potential feels no long-range field, and nothing keeps a film unpolarised. So a stack's barriers are for the film's middle, between faces whose own can differ by 2 eV. An insulator that is grown on a sheet may meet it quite differently, and its screening of the sheet's gap isn't included.", "A stack has a gap if r²SCAN gives it over 0.3 eV at its one k-point. The others are averaged in, and the mean is unsound if they are the majority.", "By our own rule, a cell is partly crystallised if its cations' strongest Bragg peak is over half a perfect crystal's. Glassy ones have 0.15 to 0.4 of it, and some lie between.", "The hybrid's gaps of these glasses can miss those of real films by about 2 eV either way. Silica's is 9.9 eV against a measured 8.9 (Afanas'ev and Stesmans, 2000).", "The quick quench leaves defects in some films, such as molecules of water, or silicon with under four anions."], "against_photoemission": "This very pair wasn't compared. In the check's ZrO₂ on monolayer MoS₂, the barrier for holes is 1.51 eV below one group's measured value. In the check's ZrO₂ on multilayer MoS₂, the barrier for holes is 0.23 eV above one group's measured value. Those two groups' measurements conflict by about 1.7 eV, once the calculated change with thickness is allowed for. This design may miss by another amount.", "this_stack": {"electron_barrier_ev": 1.728, "hole_barrier_ev": 1.883, "r2scan_gap_at_one_k_point_ev": 2.113}, "mean_of_all_stacks": {"electron_barrier_ev": 1.782, "hole_barrier_ev": 1.828, "percent_with_a_gap": 100.0}, "partly_crystallised": false, "strongest_bragg_peak_of_the_cations": 0.438, "closest_pair_across_without_hydrogen": {"atoms": "S–O", "angstrom": 3.04}, "hydrogens_on_no_anion": 0, "oxygens_with_two_or_more_hydrogens": 1, "silicons_with_under_four_anions": 0, "quench_ps": 14.1, "structure_from_learned_potential": {"lattice_angstrom": [[11.0, 0.0, 0.0], [-5.5, 9.526, 0.0], [0.0, 0.0, 23.584]], "sites_fractional": [["Mo", 0.1713, 0.6731, 0.0615], ["S", 0.8375, 0.3405, 0.9958], ["S", 0.8376, 0.3388, 0.1277], ["Mo", 0.3381, 0.005, 0.0621], ["S", 0.0032, 0.6719, 0.9961], ["S", 0.0046, 0.6725, 0.128], ["Mo", 0.1705, 0.174, 0.062], ["S", 0.8364, 0.8374, 0.9961], ["S", 0.8367, 0.8397, 0.128], ["Mo", 0.3383, 0.5067, 0.062], ["S", 0.0042, 0.1729, 0.9955], ["S", 0.0028, 0.1734, 0.1268], ["Mo", 0.5033, 0.8377, 0.0613], ["S", 0.1722, 0.5066, 0.9957], ["S", 0.1718, 0.5076, 0.1271], ["Mo", 0.5042, 0.3391, 0.0628], ["S", 0.1703, 0.0065, 0.9976], ["S", 0.1701, 0.0068, 0.1273], ["Mo", 0.6699, 0.6718, 0.0625], ["S", 0.3383, 0.3397, 0.9965], ["S", 0.3367, 0.3399, 0.1286], ["Mo", 0.8364, 0.0052, 0.0612], ["S", 0.5047, 0.6715, 0.9961], ["S", 0.5037, 0.673, 0.128], ["Mo", 0.6707, 0.1721, 0.0613], ["S", 0.3379, 0.8391, 0.9956], ["S", 0.338, 0.8385, 0.1278], ["Mo", 0.8374, 0.506, 0.0623], ["S", 0.5034, 0.1727, 0.9962], ["S", 0.505, 0.1716, 0.128], ["Mo", 0.0028, 0.8377, 0.0622], ["S", 0.6705, 0.5056, 0.9967], ["S", 0.671, 0.506, 0.1287], ["Mo", 0.0043, 0.3401, 0.0613], ["S", 0.67, 0.0051, 0.9952], ["S", 0.6688, 0.0045, 0.1264], ["O", 0.4476, 0.2713, 0.567], ["O", 0.1867, 0.5331, 0.6981], ["O", 0.2056, 0.8465, 0.6458], ["Zr", 0.3565, 0.5862, 0.6404], ["O", 0.034, 0.4419, 0.3615], ["Zr", 0.7743, 0.9478, 0.4096], ["Si", 0.521, 0.8516, 0.3025], ["Zr", 0.8543, 0.4572, 0.4799], ["O", 0.1929, 0.8841, 0.8823], ["O", 0.1852, 0.0275, 0.4534], ["O", 0.1724, 0.4754, 0.59], ["O", 0.3496, 0.723, 0.812], ["O", 0.8793, 0.1377, 0.3673], ["O", 0.5165, 0.146, 0.3714], ["O", 0.4536, 0.2488, 0.252], ["O", 0.0484, 0.7778, 0.7641], ["Zr", 0.8356, 0.8566, 0.7444], ["O", 0.0161, 0.2139, 0.6734], ["O", 0.3491, 0.756, 0.3102], ["O", 0.87, 0.7898, 0.5758], ["O", 0.3635, 0.4632, 0.7736], ["Zr", 0.1926, 0.6172, 0.5262], ["O", 0.3558, 0.7467, 0.5884], ["Zr", 0.0638, 0.3024, 0.4213], ["O", 0.5553, 0.3618, 0.7038], ["O", 0.4393, 0.7794, 0.6933], ["O", 0.7175, 0.5227, 0.3072], ["O", 0.0181, 0.7444, 0.3653], ["O", 0.4422, 0.599, 0.5424], ["O", 0.7868, 0.5958, 0.4984], ["Zr", 0.5082, 0.1616, 0.7552], ["Zr", 0.5394, 0.8206, 0.5316], ["O", 0.328, 0.9264, 0.7544], ["O", 0.4108, 0.0933, 0.67], ["O", 0.5448, 0.981, 0.2618], ["Zr", 0.5849, 0.6039, 0.3326], ["Zr", 0.4872, 0.9828, 0.4256], ["Zr", 0.9077, 0.5292, 0.3349], ["O", 0.6938, 0.7879, 0.4914], ["Zr", 0.2939, 0.2733, 0.2872], ["O", 0.0596, 0.572, 0.8073], ["O", 0.479, 0.5973, 0.4031], ["O", 0.6199, 0.7463, 0.769], ["O", 0.039, 0.0283, 0.7559], ["O", 0.0972, 0.068, 0.5516], ["Zr", 0.9408, 0.2417, 0.2907], ["O", 0.0854, 0.3101, 0.7881], ["O", 0.5852, 0.7569, 0.2829], ["O", 0.872, 0.8569, 0.8411], ["O", 0.2344, 0.94, 0.2441], ["O", 0.6574, 0.0035, 0.4722], ["O", 0.3901, 0.797, 0.4786], ["O", 0.7879, 0.4278, 0.4025], ["O", 0.8092, 0.087, 0.2393], ["O", 0.5504, 0.6195, 0.6576], ["Si", 0.5247, 0.2626, 0.5115], ["Zr", 0.3975, 0.2625, 0.6463], ["O", 0.0951, 0.1596, 0.2495], ["O", 0.7688, 0.0117, 0.778], ["O", 0.988, 0.5417, 0.5677], ["O", 0.4477, 0.1112, 0.4787], ["Zr", 0.3984, 0.4831, 0.4694], ["Zr", 0.8948, 0.5433, 0.7522], ["O", 0.8008, 0.3271, 0.2924], ["O", 0.2839, 0.8859, 0.3959], ["O", 0.9141, 0.3007, 0.4847], ["Zr", 0.5533, 0.5429, 0.7312], ["O", 0.5057, 0.3646, 0.4668], ["Zr", 0.1758, 0.959, 0.7132], ["Zr", 0.1077, 0.8064, 0.4455], ["Zr", 0.0012, 0.4295, 0.6426], ["O", 0.828, 0.2503, 0.6199], ["Zr", 0.2024, 0.7894, 0.816], ["Si", 0.0593, 0.0304, 0.4874], ["O", 0.467, 0.3614, 0.3521], ["O", 0.088, 0.4053, 0.2457], ["O", 0.8009, 0.9546, 0.6773], ["O", 0.5493, 0.0561, 0.813], ["Zr", 0.5413, 0.8868, 0.7703], ["Zr", 0.0183, 0.7367, 0.6057], ["O", 0.1432, 0.7935, 0.5321], ["O", 0.3802, 0.4933, 0.2858], ["O", 0.7517, 0.7866, 0.3704], ["O", 0.9734, 0.0916, 0.4539], ["Zr", 0.2113, 0.5165, 0.7809], ["O", 0.6941, 0.3545, 0.7921], ["Zr", 0.7722, 0.1551, 0.5447], ["O", 0.3173, 0.3841, 0.67], ["O", 0.5852, 0.918, 0.3668], ["Zr", 0.9727, 0.0244, 0.6233], ["O", 0.2453, 0.2875, 0.4409], ["Zr", 0.3557, 0.188, 0.4081], ["O", 0.1845, 0.1153, 0.6585], ["Zr", 0.2004, 0.8301, 0.3131], ["O", 0.6825, 0.2958, 0.5244], ["O", 0.8396, 0.0297, 0.564], ["O", 0.603, 0.0555, 0.7057], ["O", 0.7694, 0.6328, 0.7466], ["O", 0.9534, 0.5841, 0.6698], ["O", 0.8926, 0.3597, 0.7232], ["O", 0.0894, 0.6353, 0.2844], ["Zr", 0.4261, 0.9221, 0.6452], ["Zr", 0.2101, 0.5229, 0.3039], ["Si", 0.8097, 0.7474, 0.5121], ["O", 0.5704, 0.9938, 0.5795], ["O", 0.0562, 0.6035, 0.4573], ["O", 0.3175, 0.1656, 0.7571], ["Zr", 0.1772, 0.2392, 0.736], ["O", 0.1535, 0.3179, 0.34], ["Zr", 0.8224, 0.1453, 0.7132], ["O", 0.948, 0.8573, 0.4727], ["O", 0.2432, 0.1068, 0.3393], ["O", 0.977, 0.8588, 0.6694], ["Zr", 0.5984, 0.2986, 0.3095], ["O", 0.2094, 0.4863, 0.4672], ["H", 0.6417, 0.0288, 0.2464], ["H", 0.3147, 0.033, 0.2384], ["H", 0.0699, 0.0649, 0.2393], ["H", 0.8285, 0.0176, 0.2239], ["H", 0.9522, 0.9493, 0.8476], ["H", 0.7961, 0.8521, 0.8632], ["H", 0.1953, 0.9383, 0.9148], ["H", 0.7203, 0.3165, 0.8237]]}, "structure_after_r2scan": {"lattice_angstrom": [[11.0, 0.0, 0.0], [-5.5, 9.526, 0.0], [0.0, 0.0, 23.584]], "sites_fractional": [["Mo", 0.1715, 0.7081, 0.0603], ["S", 0.8389, 0.3759, 0.994], ["S", 0.8379, 0.3734, 0.1268], ["Mo", 0.3389, 0.041, 0.0603], ["S", 0.0037, 0.7073, 0.9947], ["S", 0.0054, 0.7078, 0.1273], ["Mo", 0.1712, 0.2084, 0.0606], ["S", 0.838, 0.8738, 0.9947], ["S", 0.838, 0.8752, 0.1271], ["Mo", 0.3383, 0.5412, 0.0607], ["S", 0.005, 0.2083, 0.994], ["S", 0.0042, 0.2084, 0.1264], ["Mo", 0.5047, 0.8739, 0.0595], ["S", 0.172, 0.5415, 0.9941], ["S", 0.1716, 0.542, 0.1265], ["Mo", 0.5046, 0.374, 0.0609], ["S", 0.171, 0.0414, 0.9949], ["S", 0.1725, 0.0421, 0.1266], ["Mo", 0.6711, 0.7074, 0.061], ["S", 0.3384, 0.3746, 0.9946], ["S", 0.3375, 0.3741, 0.1274], ["Mo", 0.8382, 0.0416, 0.0601], ["S", 0.5052, 0.7065, 0.9941], ["S", 0.5043, 0.7084, 0.1268], ["Mo", 0.6718, 0.2079, 0.0595], ["S", 0.3379, 0.874, 0.9936], ["S", 0.3393, 0.8742, 0.1262], ["Mo", 0.8381, 0.5411, 0.061], ["S", 0.5047, 0.2083, 0.9939], ["S", 0.5061, 0.2069, 0.1261], ["Mo", 0.0048, 0.8742, 0.061], ["S", 0.6713, 0.5409, 0.9949], ["S", 0.671, 0.5405, 0.1274], ["Mo", 0.005, 0.3749, 0.0603], ["S", 0.672, 0.0411, 0.9933], ["S", 0.6699, 0.0407, 0.1253], ["O", 0.4476, 0.2648, 0.5662], ["O", 0.1887, 0.5211, 0.7003], ["O", 0.2062, 0.8365, 0.6465], ["Zr", 0.3573, 0.5766, 0.642], ["O", 0.0311, 0.4277, 0.3612], ["Zr", 0.7736, 0.9372, 0.4102], ["Si", 0.5188, 0.8405, 0.3031], ["Zr", 0.8556, 0.446, 0.4809], ["O", 0.1576, 0.8875, 0.8747], ["O", 0.1826, 0.0144, 0.453], ["O", 0.1744, 0.4643, 0.5916], ["O", 0.3499, 0.7189, 0.8144], ["O", 0.8803, 0.1264, 0.3676], ["O", 0.5142, 0.1334, 0.371], ["O", 0.4472, 0.2335, 0.2518], ["O", 0.0487, 0.7706, 0.7647], ["Zr", 0.8401, 0.8478, 0.7461], ["O", 0.0178, 0.2073, 0.6735], ["O", 0.3473, 0.7454, 0.3118], ["O", 0.87, 0.7788, 0.577], ["O", 0.3683, 0.4596, 0.774], ["Zr", 0.1932, 0.6042, 0.527], ["O", 0.356, 0.7361, 0.5897], ["Zr", 0.0628, 0.2896, 0.4216], ["O", 0.5588, 0.3532, 0.7036], ["O", 0.4382, 0.7689, 0.6953], ["O", 0.7142, 0.5092, 0.3082], ["O", 0.0174, 0.7323, 0.3662], ["O", 0.439, 0.588, 0.5424], ["O", 0.7867, 0.5839, 0.4997], ["Zr", 0.5093, 0.1537, 0.7555], ["Zr", 0.5369, 0.8083, 0.5317], ["O", 0.3267, 0.9175, 0.7551], ["O", 0.4134, 0.0843, 0.67], ["O", 0.539, 0.9691, 0.2625], ["Zr", 0.5821, 0.5913, 0.3327], ["Zr", 0.4854, 0.9707, 0.4258], ["Zr", 0.905, 0.5153, 0.3348], ["O", 0.6937, 0.7768, 0.4928], ["Zr", 0.2912, 0.2615, 0.2876], ["O", 0.062, 0.5663, 0.8077], ["O", 0.4736, 0.5815, 0.4029], ["O", 0.6233, 0.7387, 0.768], ["O", 0.0427, 0.0226, 0.7541], ["O", 0.0988, 0.0574, 0.5521], ["Zr", 0.9414, 0.2289, 0.2904], ["O", 0.0906, 0.3035, 0.7894], ["O", 0.5831, 0.7461, 0.2834], ["O", 0.8784, 0.853, 0.8423], ["O", 0.223, 0.9249, 0.2427], ["O", 0.6558, 0.9911, 0.4727], ["O", 0.3873, 0.7843, 0.4787], ["O", 0.7889, 0.4181, 0.4037], ["O", 0.8041, 0.0719, 0.2412], ["O", 0.5513, 0.61, 0.6581], ["Si", 0.5243, 0.2521, 0.511], ["Zr", 0.4006, 0.2537, 0.646], ["O", 0.0863, 0.1474, 0.2524], ["O", 0.771, 0.0038, 0.78], ["O", 0.9893, 0.5284, 0.5687], ["O", 0.4463, 0.0993, 0.479], ["Zr", 0.3963, 0.4687, 0.4699], ["Zr", 0.8954, 0.5315, 0.7529], ["O", 0.7983, 0.3153, 0.2925], ["O", 0.2828, 0.8775, 0.3959], ["O", 0.9123, 0.2879, 0.4854], ["Zr", 0.5568, 0.5347, 0.7318], ["O", 0.5057, 0.3524, 0.4651], ["Zr", 0.1774, 0.9518, 0.7127], ["Zr", 0.1067, 0.7937, 0.446], ["Zr", 0.0022, 0.416, 0.6435], ["O", 0.827, 0.2396, 0.6207], ["Zr", 0.2007, 0.7845, 0.8169], ["Si", 0.0586, 0.0182, 0.488], ["O", 0.4624, 0.3465, 0.3513], ["O", 0.0888, 0.3947, 0.2461], ["O", 0.8044, 0.9462, 0.679], ["O", 0.5474, 0.047, 0.8139], ["Zr", 0.5418, 0.8769, 0.7722], ["Zr", 0.0187, 0.7246, 0.6064], ["O", 0.1416, 0.7804, 0.5329], ["O", 0.3788, 0.4815, 0.2858], ["O", 0.7476, 0.7741, 0.3713], ["O", 0.9721, 0.0794, 0.4549], ["Zr", 0.2148, 0.5095, 0.7834], ["O", 0.6937, 0.345, 0.7931], ["Zr", 0.7712, 0.1434, 0.5455], ["O", 0.3211, 0.3753, 0.6709], ["O", 0.5846, 0.9074, 0.3672], ["Zr", 0.9752, 0.0148, 0.6239], ["O", 0.2436, 0.2735, 0.4406], ["Zr", 0.3524, 0.1729, 0.4078], ["O", 0.1873, 0.1074, 0.6578], ["Zr", 0.1977, 0.8204, 0.3129], ["O", 0.6814, 0.2841, 0.5247], ["O", 0.8428, 0.0219, 0.5651], ["O", 0.6027, 0.0435, 0.7073], ["O", 0.7727, 0.6238, 0.7471], ["O", 0.9579, 0.5739, 0.6711], ["O", 0.8925, 0.3478, 0.7246], ["O", 0.0883, 0.6239, 0.2855], ["Zr", 0.426, 0.9108, 0.6462], ["Zr", 0.2091, 0.5129, 0.3048], ["Si", 0.8091, 0.7355, 0.5133], ["O", 0.5711, 0.9811, 0.5806], ["O", 0.0575, 0.5912, 0.4579], ["O", 0.3205, 0.1596, 0.7564], ["Zr", 0.1797, 0.2326, 0.736], ["O", 0.1553, 0.309, 0.3411], ["Zr", 0.8227, 0.1342, 0.7143], ["O", 0.9477, 0.8448, 0.474], ["O", 0.2398, 0.0922, 0.339], ["O", 0.9787, 0.8485, 0.6698], ["Zr", 0.595, 0.2844, 0.3087], ["O", 0.2075, 0.4714, 0.4687], ["H", 0.6359, 0.0196, 0.247], ["H", 0.3027, 0.0179, 0.2359], ["H", 0.0508, 0.0498, 0.2437], ["H", 0.81, 0.9968, 0.223], ["H", 0.9772, 0.8874, 0.8515], ["H", 0.856, 0.9209, 0.858], ["H", 0.2032, 0.9509, 0.9058], ["H", 0.7183, 0.3075, 0.8255]]}, "definitions": "The barrier for holes is the channel's valence edge less the insulator's, and that for electrons is the insulator's conduction edge less the channel's. By our own rule, the glass's valence edge passes over one filled level for every 20 anions, which in oxides usually puts it 0.2 to 0.7 eV under the highest, and with nitrogen can put it further. Its conduction edge passes over up to as many empty levels that are spread over fewer than ten atoms.", "run_times": ["r²SCAN and HSE06 on the channel in our DFT code, 2 runs (3 to 12 atoms): 8 to 30 s each on 16 vCPUs (AMD EPYC, Intel Xeon).", "melt, quench and vibrations of the glass with PET-MAD, 6 runs (99 atoms): 1,009 to 1,249 s each on 4 vCPUs (Intel Xeon).", "r²SCAN relaxation of the glass in our DFT code, 6 runs (99 atoms): 98 to 351 s each on 16 vCPUs (AMD EPYC, Intel Xeon).", "levels of the glass in our DFT code, once with HSE06 and twice with dielectric-dependent PBE0, 6 runs (99 atoms): 183 to 368 s each on 16 vCPUs (AMD EPYC).", "melt and quench of the film with PET-MAD, 16 runs (123 atoms): 1,449 to 3,021 s each on 4 vCPUs (AMD EPYC).", "relaxation of the sheet on the film with PET-MAD and D3, 16 runs (159 atoms): 525 to 698 s each on 4 vCPUs (AMD EPYC).", "r²SCAN+rVV10 relaxation of the stack in our DFT code, 16 runs (159 atoms): 65 to 202 s each on 16 vCPUs (AMD EPYC, Intel Xeon)."]}